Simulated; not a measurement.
{"formula": "CsYCdSe3", "space_group": "Cmcm", "property": "orbital make-up of the electronic states", "method": {"name": "r²SCAN+rVV10, with Löwdin's projections of the states", "program": "our DFT code", "known_error": "In our tests on 61 crystals, our DFT code and VASP agreed within 0.05 eV on a centre and 1 point on a share nine times in ten, but another choice of orbitals often changes a share by 10 to 60% of itself, and typically moves a centre by 0.1 eV, or by 0.3 for an early metal's d and 0.7 for a metal's p."}, "notes": ["Our DFT code projects the states on free atoms' orbitals, made orthogonal by Löwdin's method, and our own script averages over energy, so counts and shares are approximate.", "A shell's centre is the mean energy of the middle 80% of its filled states, over all its element's atoms, and its marks are the means around their 10% and 90% points. Its count includes its share of the bonds, so a formally empty shell has one too.", "In our tests against measurement (in arXiv:1505.05245 and arXiv:2007.11150), r²SCAN put the d states of Zn and Cd 1.6 to 3.2 eV too high.", "Energies are from the valence-band top, and states are counted down to −17 eV. A shell may have gaps between its marks, so its centre is a mean and needn't be a level. Weight in a distant band can pull a mark far out, and the centre too.", "The shares of the highest filled and the lowest empty state are means over any states that are degenerate with them. Those within 0.3 eV can differ, since a flatter band nearby can outweigh that state.", "The rest of the states lies in shells that aren't named, such as most elements' outer s, or in no orbital, as between the atoms. Most metals' empty p shells aren't projected on, so their neighbours' counts and shares take in part of that weight.", "The empty d shell of Cs isn't projected on, so the other atoms' shares take in part of that weight.", "The d shell of Y is wide enough to take in part of the neighbours' states, so its weight in the filled states can be too high.", "These states are calculated without spin–orbit coupling, which would split Cs 5p and Se 4p.", "The remaining notes are on the crystal's structure and ground state.", "The gap in r²SCAN+rVV10 is typically 20 to 30% too narrow, by our tests."], "values": {"filled_shells": {"Cs 5p": {"electrons_per_atom": 6.0, "centre_eV": -7.9, "lower_mark_eV": -8.3, "upper_mark_eV": -7.7}, "Y 4d": {"electrons_per_atom": 1.8, "centre_eV": null, "lower_mark_eV": null, "upper_mark_eV": -1.1}, "Cd 4d": {"electrons_per_atom": 10.0, "centre_eV": -8.03, "lower_mark_eV": -8.2, "upper_mark_eV": -7.8}, "Se 4p": {"electrons_per_atom": 5.0, "centre_eV": -1.62, "lower_mark_eV": -3.4, "upper_mark_eV": -0.5}}, "shares_within_0.3_eV_of_the_valence_band_top_percent": {"Se 4p": 95, "Cd 4d": 2, "Y 4d": 1, "the rest": 2}, "shares_within_0.3_eV_of_the_conduction_band_bottom_percent": {"Y 4d": 71, "Se 4p": 7, "the rest": 21}, "shares_of_the_highest_filled_state_percent": {"Se 4p": 97, "Cd 4d": 2, "the rest": 1}, "shares_of_the_lowest_empty_state_percent": {"Y 4d": 69, "Se 4p": 5, "the rest": 25}}, "structure": {"cell": {"a": 4.247, "b": 15.82, "c": 11.094}, "sites": [["Cs", "4c", 0, 0.2571, 0.25], ["Y", "4a", 0, 0, 0], ["Cd", "4c", 0, 0.5431, 0.25], ["Se", "4c", 0, 0.9407, 0.25], ["Se", "8f", 0, 0.379, 0.5444]], "relaxed_in": "r²SCAN+rVV10", "starting_structure": "a measured one from the Crystallography Open Database"}, "ground_state": {"method": "r²SCAN+rVV10", "program": "our DFT code", "energy_above_hull_meV_per_atom": 0, "magnetic_order": "none"}, "notes_on_the_results": {"notes": ["Part of Y 4d lies far down, among the s bands, which pull its lower mark down to −10.8 eV, and can pull its centre too, which comes out at −2.79 eV, so neither is given as a value.", "The highest energy at which Cs 5p holds most of the states is −7.65 eV, with no empty range between that and the next filled states."]}, "run_times": {"this_property": ["Our DFT code, r²SCAN+rVV10 single point with density of states (12 atoms, 108 k-points, 980-point k-mesh for the density of states): 41 s on 16 vCPUs (AMD EPYC)."]}}